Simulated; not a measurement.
{"formula": "NiPt3", "space_group": "C2/m", "property": "band gap", "method": {"name": "HSE06, without phonons or spin–orbit coupling", "program": "dft", "known_error": "In our tests HSE06 closed several narrow gaps, of up to 0.3 eV, and an optical one of 0.75 eV. A zero can also be false where the real crystal has a lower symmetry."}, "notes": ["The remaining notes are on the crystal's structure and ground state.", "r²SCAN can give a metal moments that are too large, or that the real one lacks, and can choose the wrong order."], "structure": {"cell": {"a": 9.074, "b": 2.738, "c": 4.728, "beta": 101.22}, "sites": [["Ni", "2a", 0, 0, 0], ["Pt", "2d", 0, 0.5, 0.5], ["Pt", "4i", 0.2587, 0, 0.7576]], "relaxed_in": "r²SCAN", "starting_structure": "a calculated one from the Alexandria database"}, "values": {"band_gap_eV": 0.0}, "ground_state": {"method": "r²SCAN", "program": "dft", "energy_above_hull_meV_per_atom": 22, "band_gap_eV": 0.0, "band_gap_with_spin_orbit_eV": 0.0, "magnetic_order": "ferromagnetic"}, "notes_on_the_results": {"notes": ["Neither spin has a gap at the Fermi level in HSE06.", "The remaining notes are on the crystal's structure and ground state.", "Another structure of this formula, one built by analogy with a form of CoPt₃, in space group R-3m, lies 19 meV per atom below the crystal."]}, "run_times": {"this_property": ["HSE06 single point with band energies (4 atoms, 270 k-points, bands at 14 k-points, spin-polarised): 5.3 min on 16 vCPUs (AMD EPYC).", "HSE06 single point (4 atoms, 270 k-points, spin-polarised): 2.0 min on 16 vCPUs (AMD EPYC).", "Together these used 2.0 vCPU-hours."]}}